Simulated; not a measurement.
{"material": "Pm-3n W(110) on Pm-3m Ti₃AlC(110)", "family": "joints between two conductors", "design": {"substrate": "Ti3AlC", "film": "W Pm-3n", "fit": 1}, "method": "One abrupt interface between two stoichiometric slabs in vacuum, at 0 K, with the film strained to the substrate. Indices are on the axes of each space group's standard setting. Each crystal was relaxed beforehand in r²SCAN+rVV10 in VASP. The learned potential PET-MAD ranked its faces and endings, and with D3 chose the arrangement, and but for magnetic metals and some other magnets set the film's thinning and inner displacements and each slab's far face, which DFT holds as they are. r²SCAN+rVV10 in our DFT code (PAW, 480 eV, dipole correction) relaxed up to 6 Å on each side of the interface, and the same atoms of each slab alone, for up to three pairs of endings. The values are those of the pair with the highest work of separation less the cost of its two cuts, which is the potential's less what the bare slabs gain in DFT.", "check_against_measurements": {"summary": "The works were compared with published values for 30 pairs. The 6 pairs of solid elements, whose values rest on estimated surface energies, were 0.27 J/m² off (root mean square), but the 24 of a metal on a carbide, nitride or boride, mostly measured as liquid drops and then raised by 28% (the median by which the solid metals' calculated surface energies exceed their liquids' measured surface tensions), were 1.3 J/m² too high on average, and their differences hardly beat predicting none (1.15 against 1.26 J/m²). The work functions of 41 faces, nearly all of elements, were 0.31 eV off, and 0.11 eV too low on average. Works between other compounds, and the distance, are unchecked. About a fifth of the library was added after this comparison: most of its magnets, ordered alloys and semimetals, every crystal of over 24 atoms, and those with Pr, Nd or a noble gas.", "properties": {"work of separation": {"bar": "missed, with an error in a change of 1.18 J/m², against a bar of 0.45 and 1.44 for predicting no change", "least_change_taken_as_resolved": "1.45 J/m²"}, "contact potential": {"bar": "missed, with an error in a change of 0.41 eV, against a bar of 0.30 and 0.82 for predicting no change", "least_change_taken_as_resolved": "0.45 eV"}}}, "warnings": ["Nothing tests how far the two crystals would react in time, or whether this interface could be grown. Other faces, endings or oxygen contents can give very different values."], "substrate": {"formula": "Ti3AlC", "space_group": "Pm-3m", "lattice_lengths_A": [4.163, 4.163, 4.163], "face": "(110)", "cells_in_the_ending": 1, "outer_planes_before_relaxing": "Ti₂, TiAlC at 1.5 Å, Ti₂ at 2.9 Å", "on_the_relaxed_bare_face": "each element's outermost atom lies at a depth of 0.0 Å for Ti, 1.3 Å for Al and 1.3 Å for C", "bare_work_function_eV": 3.31}, "film": {"formula": "W", "space_group": "Pm-3n", "lattice_lengths_A": [5.037, 5.037, 5.037], "face": "(110)", "cells_in_the_ending": 1, "outer_planes_before_relaxing": "W₂, W₂ at 0.9 Å, W₂ at 1.8 Å, W₂ at 2.7 Å", "note": "The lattice lengths are the unstrained crystal's, and the bare levels the strained film's.", "bare_work_function_eV": 4.72}, "fit": "2 cells of W(110) on 3 of Ti₃AlC(110), with [1-10] along [1-11], in 73.5 Å² and 124 atoms; the film is strained by +1.2% and +1.2% in the plane and −0.8% along its normal", "values": {"work_of_separation_J_per_m2": 5.18, "shortest_distance_across_A": 2.56, "contact_potential_eV": 1.41}, "standard_errors": {"work_of_separation_J_per_m2": 0.11, "contact_potential_eV": 0.26, "shortest_distance_across_A": 0.26}, "definitions": {"work_of_separation_J_per_m2": "The energy to part the interface into two relaxed slabs, with the film still strained.", "shortest_distance_across_A": "The shortest distance between an atom of the substrate and one of the film.", "contact_potential_eV": "The film's work function less the substrate's, on the bare faces that join.", "standard_errors": "Rough allowances for tied endings, a field in a slab, charge in r²SCAN's bands or a semimetal's gap on the k-mesh. They aren't statistical, and leave out the method's own error."}, "search": ["the learned potential PET-MAD, with D3's dispersion, relaxed 56 placings of 6 pairs of endings, and has a work of separation of 5.51 J/m² for this one", "Ti₃AlC ends, before relaxing and in one cell of its face, in Ti₂, TiAlC at 1.5 Å, Ti₂ at 2.9 Å", "W ends, before relaxing and in one cell of its face, in W₂, W₂ at 0.9 Å, W₂ at 1.8 Å, W₂ at 2.7 Å"], "other_endings": ["in the same DFT with Ti₃AlC ending in Ti, TiAlC at 1.5 Å, Ti₂ at 2.9 Å (the cut goes through a plane of Ti₂, and leaves it partly filled, with Ti) and W ending in W, W₂ at 0.9 Å, W₂ at 1.8 Å, W₂ at 2.7 Å (the cut goes through a plane of W₂, and leaves it partly filled, with W), which ranks 0.08 J/m² behind: contact potential +1.35 eV and work of separation 5.18 J/m², with a bare work function of 2.80 eV for Ti₃AlC, a bare work function of 4.15 eV for W and W–C nearest across (its joined cell's furthest atom, of Ti, moved 3.04 Å; less sure, for a rearranged joined cell)", "in the same DFT with Ti₃AlC ending in Ti, TiAlC at 1.5 Å, Ti₂ at 2.9 Å (the cut goes through a plane of Ti₂, and leaves it partly filled, with Ti), which ranks 0.15 J/m² behind: contact potential +1.92 eV and work of separation 4.96 J/m², with a bare work function of 2.80 eV for Ti₃AlC and W–C nearest across (its joined cell's furthest atom, of Ti, moved 2.55 Å; less sure, for a rearranged joined cell and the start of a reaction or of mixing)", "another pair of endings ties with the first, in this ranking or in the potential's alone, so its values could have come first"], "bonding": "shortest distance across 2.56 Å (W–Ti, the film's atom first); contacts within 1.17 times their covalent radii and 0.7 Å of both atoms' shortest: W–Ti 35.4 per nm² at 2.56–3.30 Å, W–Al 2.7 per nm² at 2.93 Å", "structure": {"cell_A": [[4.163, 5.887, 0.0], [-8.326, 5.887, 0.0], [0.0, 0.0, 38.4]], "symbols": "Ti Al C Ti Ti Ti Al C Ti Ti Ti Al C Ti Ti Ti Al C Ti Ti Ti Al C Ti Ti Ti Al C Ti Ti Ti Al C Ti Ti Ti Al C Ti Ti Ti Al C Ti Ti Ti Al C Ti Ti Ti Al C Ti Ti Ti Al C Ti Ti W W W W W W W W W W W W W W W W W W W W W W W W W W W W W W W W W W W W W W W W W W W W W W W W W W W W W W W W W W W W W W W W", "substrate_atoms": 60, "positions_from_the_learned_potential_A": [[-4.16, 8.83, 6.82], [-4.16, 5.89, 7.15], [-2.08, 8.83, 6.98], [-2.08, 7.32, 8.33], [-6.24, 4.45, 8.33], [-4.16, 5.88, 9.94], [-4.16, 8.83, 9.83], [-2.08, 5.89, 9.86], [-2.08, 10.3, 11.32], [-2.08, 7.36, 11.33], [-4.16, 8.83, 12.76], [-4.12, 5.91, 12.79], [-2.07, 8.8, 12.77], [-1.98, 7.44, 14.35], [-6.23, 4.42, 14.15], [-4.16, 5.95, 15.63], [-4.16, 8.84, 15.64], [-2.06, 6.03, 15.84], [-2.06, 10.25, 16.97], [-2.41, 7.28, 17.62], [-0.0, 2.94, 6.82], [-0.0, 0.0, 7.15], [-6.24, 8.83, 6.98], [-6.24, 7.32, 8.33], [2.08, 4.45, 8.33], [-4.16, 11.77, 9.94], [-0.0, 2.94, 9.83], [-6.24, 5.89, 9.86], [2.08, 4.41, 11.32], [-6.24, 7.36, 11.33], [-0.01, 2.91, 12.76], [4.12, 5.87, 12.79], [2.07, 2.97, 12.77], [-6.25, 7.36, 14.15], [1.99, 4.34, 14.35], [-4.17, 11.72, 15.64], [0.0, 3.01, 15.74], [-6.24, 5.89, 15.56], [2.41, 4.51, 17.62], [-6.26, 7.42, 16.97], [-0.0, 8.83, 6.82], [-0.0, 5.89, 7.15], [-2.08, 2.94, 6.98], [2.08, 7.32, 8.33], [-2.08, 4.45, 8.33], [0.0, 5.88, 9.94], [-0.0, 8.83, 9.83], [2.08, 5.89, 9.86], [-2.08, 4.41, 11.32], [-2.08, 1.47, 11.33], [-4.15, 2.97, 12.75], [0.0, 5.89, 12.84], [-2.08, 2.95, 12.83], [2.0, 7.3, 14.28], [-1.99, 4.48, 14.28], [0.0, 5.89, 16.21], [0.0, 8.77, 15.74], [2.06, 5.75, 15.83], [-2.31, 4.39, 17.02], [-1.85, 1.51, 17.02], [-2.08, 7.36, 31.58], [-4.16, 8.83, 31.58], [-5.69, 4.48, 30.89], [-2.65, 4.36, 30.89], [0.02, 8.15, 30.14], [-4.19, 6.59, 30.14], [-2.58, 8.88, 29.16], [-1.59, 5.86, 29.16], [-4.17, 4.42, 28.29], [-6.25, 5.89, 28.29], [-3.65, 7.36, 27.42], [-0.52, 7.38, 27.42], [-2.09, 5.16, 26.53], [-2.09, 9.58, 26.53], [-4.69, 5.9, 25.64], [-3.65, 2.95, 25.64], [-2.09, 7.37, 24.76], [-4.17, 8.84, 24.76], [-5.73, 4.42, 23.88], [-2.61, 4.43, 23.88], [-0.01, 8.1, 22.99], [-4.17, 6.63, 23.01], [-2.61, 8.85, 22.11], [-1.58, 5.87, 22.1], [-4.18, 4.39, 21.26], [-6.25, 5.89, 21.26], [-3.64, 7.29, 20.38], [-0.56, 7.39, 20.34], [-2.0, 5.14, 19.47], [-2.24, 9.54, 19.48], [-4.71, 5.71, 18.67], [-3.72, 2.99, 18.6], [2.08, 4.42, 31.58], [0.01, 5.89, 31.58], [-1.53, 1.54, 30.89], [-6.81, 7.31, 30.89], [-4.14, 11.09, 30.14], [-0.03, 3.65, 30.14], [1.58, 5.93, 29.16], [-5.75, 8.8, 29.16], [-0.0, 1.48, 28.29], [-2.09, 2.95, 28.29], [0.51, 4.41, 27.42], [-4.68, 10.32, 27.42], [-6.25, 8.11, 26.53], [2.07, 6.63, 26.53], [-0.52, 2.96, 25.64], [-7.81, 5.89, 25.64], [2.08, 4.43, 24.76], [-0.01, 5.89, 24.76], [-1.57, 1.48, 23.88], [-6.77, 7.37, 23.88], [-4.17, 11.06, 23.01], [-0.0, 3.7, 22.99], [1.56, 5.92, 22.1], [-5.73, 8.83, 22.11], [0.01, 1.51, 21.26], [-2.08, 2.95, 21.19], [0.55, 4.4, 20.34], [-4.7, 10.4, 20.38], [-6.09, 8.13, 19.48], [1.99, 6.65, 19.47], [-0.44, 2.91, 18.6], [-7.79, 6.07, 18.66]], "relaxed_positions_A": [[-4.16, 8.83, 6.82], [-4.16, 5.89, 7.15], [-2.08, 8.83, 6.98], [-2.08, 7.32, 8.33], [-6.24, 4.45, 8.33], [-4.16, 5.88, 9.94], [-4.16, 8.83, 9.83], [-2.08, 5.89, 9.86], [-2.08, 10.3, 11.32], [-2.08, 7.36, 11.33], [-4.16, 8.83, 12.77], [-4.12, 5.9, 12.8], [-2.07, 8.8, 12.78], [-1.98, 7.43, 14.35], [-6.24, 4.43, 14.16], [-4.15, 5.92, 15.67], [-4.16, 8.83, 15.66], [-2.06, 6.04, 15.86], [-2.08, 10.24, 17.02], [-2.41, 7.28, 17.64], [-0.0, 2.94, 6.82], [-0.0, 0.0, 7.15], [-6.24, 8.83, 6.98], [-6.24, 7.32, 8.33], [2.08, 4.45, 8.33], [-4.16, 11.77, 9.94], [-0.0, 2.94, 9.83], [-6.24, 5.89, 9.86], [2.08, 4.41, 11.32], [-6.24, 7.36, 11.33], [-0.01, 2.9, 12.74], [4.12, 5.87, 12.8], [2.08, 2.98, 12.78], [-6.25, 7.35, 14.17], [1.98, 4.34, 14.35], [-4.18, 11.75, 15.67], [0.0, 2.98, 15.73], [-6.24, 5.89, 15.61], [2.41, 4.49, 17.64], [-6.24, 7.42, 17.02], [-0.0, 8.83, 6.82], [-0.0, 5.89, 7.15], [-2.08, 2.94, 6.98], [2.08, 7.32, 8.33], [-2.08, 4.45, 8.33], [0.0, 5.88, 9.94], [-0.0, 8.83, 9.83], [2.08, 5.89, 9.86], [-2.08, 4.41, 11.32], [-2.08, 1.47, 11.33], [-4.15, 2.99, 12.74], [0.0, 5.89, 12.82], [-2.08, 2.94, 12.85], [1.99, 7.32, 14.31], [-1.99, 4.46, 14.31], [0.0, 5.89, 16.39], [-0.0, 8.8, 15.73], [2.06, 5.73, 15.86], [-2.29, 4.38, 17.04], [-1.87, 1.51, 17.04], [-2.07, 7.35, 31.62], [-4.15, 8.83, 31.62], [-5.69, 4.48, 30.93], [-2.64, 4.36, 30.93], [0.03, 8.14, 30.17], [-4.19, 6.59, 30.18], [-2.58, 8.87, 29.19], [-1.58, 5.85, 29.2], [-4.16, 4.42, 28.33], [-6.24, 5.89, 28.33], [-3.65, 7.35, 27.46], [-0.52, 7.37, 27.46], [-2.08, 5.16, 26.57], [-2.08, 9.57, 26.57], [-4.68, 5.9, 25.68], [-3.64, 2.94, 25.68], [-2.08, 7.36, 24.8], [-4.17, 8.83, 24.8], [-5.73, 4.42, 23.92], [-2.6, 4.42, 23.92], [-0.01, 8.09, 23.03], [-4.16, 6.62, 23.04], [-2.61, 8.84, 22.15], [-1.57, 5.87, 22.14], [-4.18, 4.4, 21.28], [-6.25, 5.89, 21.29], [-3.65, 7.3, 20.41], [-0.56, 7.36, 20.37], [-2.0, 5.14, 19.5], [-2.2, 9.55, 19.53], [-4.7, 5.75, 18.67], [-3.72, 2.98, 18.63], [2.09, 4.41, 31.62], [0.01, 5.88, 31.62], [-1.53, 1.53, 30.93], [-6.81, 7.3, 30.93], [-4.14, 11.08, 30.17], [-0.02, 3.64, 30.18], [1.58, 5.93, 29.19], [-5.75, 8.8, 29.2], [0.0, 1.47, 28.33], [-2.08, 2.94, 28.33], [0.51, 4.41, 27.46], [-4.68, 10.31, 27.46], [-6.25, 8.1, 26.57], [2.08, 6.63, 26.57], [-0.52, 2.95, 25.68], [-7.81, 5.89, 25.68], [2.08, 4.42, 24.8], [-0.0, 5.89, 24.8], [-1.56, 1.47, 23.92], [-6.76, 7.37, 23.92], [-4.17, 11.05, 23.04], [0.01, 3.69, 23.03], [1.57, 5.92, 22.14], [-5.72, 8.83, 22.15], [0.01, 1.5, 21.28], [-2.08, 2.95, 21.23], [0.56, 4.42, 20.37], [-4.68, 10.37, 20.41], [-6.12, 8.12, 19.53], [2.0, 6.64, 19.5], [-0.44, 2.92, 18.63], [-7.79, 6.03, 18.67]], "largest_force_eV_per_A": 0.064}, "run_times": ["structure search with the learned potential PET-MAD and D3 (124 atoms): 424 s on 16 vCPUs (AMD EPYC).", "r²SCAN+rVV10 relaxation of a slab in our DFT code, 7 runs (60 to 124 atoms): 30 to 406 s each on 16 vCPUs (AMD EPYC, Intel Xeon).", "r²SCAN+rVV10 single point of a slab in our DFT code, 3 runs (124 atoms): 304 to 437 s each on 60 vCPUs (Intel Xeon).", "r²SCAN+rVV10 single point of a slab in our DFT code, 4 runs (60 to 64 atoms): 52 to 222 s each on 16 vCPUs (AMD EPYC, Intel Xeon)."]}